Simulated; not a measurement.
{"formula": "MgGaAlS4", "space_group": "I-4", "property": "effective masses", "method": {"name": "r²SCAN without spin–orbit coupling or phonons, as the bare bands' conductivity masses, averaged over each edge's carriers at 300 K", "program": "The DFT code and BoltzTraP2 26.3.1", "known_error": "We have no test on bands as narrow as its holes', whose masses depend strongly on the functional, and whose real carriers often hop as small polarons, while in our tests the electrons' masses of 12 semiconductors were 8% off HSE06's."}, "notes": ["A carrier's mass is the harmonic mean over directions.", "The distance to the next band is the least at one k-point, among the states within 0.1 eV of the edge.", "Coordinates of k are in the reciprocal axes of the conventional cell.", "The remaining notes are on the crystal's structure and ground state.", "The gap in r²SCAN is typically 20 to 30% too narrow, by our tests."], "structure": {"cell": {"a": 5.52, "c": 10.179}, "sites": [["Mg", "2a", 0, 0, 0], ["Ga", "2b", 0, 0, 0.5], ["Al", "2c", 0, 0.5, 0.25], ["S", "8g", 0.2314, 0.242, 0.3676]], "relaxed_in": "r²SCAN", "starting_structure": "a calculated one, made by putting other elements into a structure from the Materials Project or the Crystallography Open Database and relaxing it with the learned potential PET-OMat"}, "values": {"electron_mass_mₑ": 0.36, "electron_masses_by_direction_mₑ": {"in the ab plane": 0.32, "along c": 0.46}, "electron_density_of_states_mass_mₑ": 0.35, "effective_density_of_conduction_states_at_300_K_per_cm3": 5.2e+18, "conduction_bottom_at": "Γ", "distance_to_the_next_conduction_band_eV": 0.22, "hole_mass_mₑ": 3.5, "hole_masses_by_direction_mₑ": {"in the ab plane": 3.5, "along c": 3.4}, "hole_density_of_states_mass_mₑ": 11, "effective_density_of_valence_states_at_300_K_per_cm3": 9.6e+20, "valence_top_at": "zone-boundary point k = (0.5, 0.5, 0)", "distance_to_the_next_valence_band_eV": 0.01}, "ground_state": {"method": "r²SCAN", "program": "dft", "energy_above_hull_meV_per_atom": 8, "magnetic_order": "none"}, "run_times": {"this_property": ["r²SCAN single point with band energies, 3 runs (7 atoms, 4×4×4 k-mesh): from 8 s (bands at 1 k-point) to 9 s (bands at 38 k-points) on 4 vCPUs (AMD EPYC), summing to 26 s.", "r²SCAN single point with band energies, 4 runs (7 atoms, 4×4×4 k-mesh): from 7 s (bands at 320 k-points) to 12 s (bands at 295 k-points) on 16 vCPUs (AMD EPYC), summing to 37 s.", "BoltzTraP2, band interpolation and Boltzmann transport (7 atoms, 6 bands, 626 irreducible k-points): 39 s on 4 vCPUs (AMD EPYC).", "Together these used 14 vCPU-minutes."]}}